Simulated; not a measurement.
{"formula": "NaSc(HPO4)2", "space_group": "Cc", "property": "band gap", "method": {"name": "HSE06, without phonons or spin–orbit coupling, but for the values that name the coupling", "program": "dft"}, "notes": ["HSE06's band edges were sought on its k-mesh, at points where the ground state's bands lie at or near their edges, and where its own levels pointed to a narrower gap. So a place that symmetry doesn't fix is usually taken from those bands, and is only rough.", "Coordinates of k are in the reciprocal axes of the conventional cell."], "values": {"band_gap_eV": 7.11, "gap_type": "indirect", "valence_top_at": "zone-boundary point k = (0, 1, 0)", "conduction_bottom_at": "Γ", "least_direct_gap_eV": 7.15, "least_direct_gap_at": "near k = (0, 0.34, 0)", "band_gap_with_spin_orbit_eV": 7.11}, "structure": {"cell": {"a": 10.41, "b": 16.367, "c": 9.067, "beta": 122.83}, "sites": [["Na", "4a", 0, 0.1726, 0], ["Na", "4a", 0.0625, 0.311, 0.5822], ["Sc", "4a", 0.4321, 0.1118, 0.3296], ["Sc", "4a", 0.4593, 0.3645, 0.8644], ["H", "4a", 0.2472, 0.0615, 0.9674], ["H", "4a", 0.2437, 0.384, 0.1572], ["H", "4a", 0.3259, 0.4915, 0.4528], ["H", "4a", 0.3732, 0.0783, 0.7653], ["P", "4a", 0.1182, 0.0018, 0.7166], ["P", "4a", 0.139, 0.4838, 0.6911], ["P", "4a", 0.2646, 0.2749, 0.0404], ["P", "4a", 0.3352, 0.1904, 0.6165], ["O", "4a", 0.0022, 0.0411, 0.5411], ["O", "4a", 0.0504, 0.0766, 0.2363], ["O", "4a", 0.0979, 0.4543, 0.0461], ["O", "4a", 0.0972, 0.2939, 0.9], ["O", "4a", 0.1462, 0.0663, 0.8612], ["O", "4a", 0.1656, 0.1915, 0.5489], ["O", "4a", 0.2292, 0.4646, 0.3658], ["O", "4a", 0.2449, 0.4163, 0.702], ["O", "4a", 0.2724, 0.0144, 0.2377], ["O", "4a", 0.2815, 0.1898, 0.1179], ["O", "4a", 0.3154, 0.6626, 0.6978], ["O", "4a", 0.3676, 0.2859, 0.9711], ["O", "4a", 0.362, 0.1594, 0.478], ["O", "4a", 0.4089, 0.2739, 0.68], ["O", "4a", 0.4204, 0.1328, 0.7847], ["O", "4a", 0.4959, 0.0559, 0.1678]], "relaxed_in": "r²SCAN", "starting_structure": "a measured one from the Crystallography Open Database"}, "ground_state": {"method": "r²SCAN", "program": "dft", "energy_above_hull_meV_per_atom": 0, "band_gap_eV": 5.59, "magnetic_order": "none"}, "notes_on_the_results": {"notes": ["Spin–orbit coupling doesn't change the gap in r²SCAN on this structure, and so is taken not to change HSE06's."], "on_the_method": {"known_error": "In our tests on 19 crystals other than halides to which it gave over 6 eV, HSE06 missed the measured gap, mostly an edge of absorption, by 0.65 eV on average, and was usually too narrow."}}, "run_times": {"this_property": ["HSE06 single point with band energies (56 atoms, 8 k-points, bands at 5 k-points): 72 s on 16 vCPUs (AMD EPYC).", "r²SCAN+SOC single point with band energies (56 atoms, 16 k-points, with a search for the band edges over many further k-points): 5.1 min on 16 vCPUs (AMD EPYC).", "Together these used 1.7 vCPU-hours.", "Of these, the runs added for a study of the band edges with spin–orbit coupling (methods run: r²SCAN+SOC) used 82 vCPU-minutes.", "A calculation may also rest on runs that weren't added for it."]}}